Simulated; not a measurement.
{"formula": "Sr2Mg3", "space_group": "Cmce", "property": "electric field gradients and quadrupole couplings", "method": {"name": "r²SCAN", "program": "dft", "known_error": "In our tests on 74 crystals, 83 quadrupole couplings of various elements lay typically 10% from the measured ones, and within 25% four times in five, though small ones can be far off."}, "notes": ["The gradients are for atoms at rest. Vzz is the tensor's principal value of largest size. A coupling is the size of eQVzz/h, for the isotope's tabulated quadrupole moment Q (Stone, IAEA, INDC(NDS)-0833, 2021). A site's number counts its element's sites in the structure's order."], "caution": "Some of these results are doubtful; see the notes after them.", "structure": {"cell": {"a": 6.323, "b": 11.926, "c": 9.472}, "sites": [["Sr", "8f", 0, 0.1599, 0.4031], ["Mg", "4a", 0, 0, 0], ["Mg", "8e", 0.25, 0.4084, 0.25]], "relaxed_in": "r²SCAN", "starting_structure": "a calculated one from the Alexandria database"}, "values": {"sites": {"Sr": {"Vzz_1e21_V_per_m2": -1.78, "asymmetry": 0.84, "isotope": "87Sr", "quadrupole_coupling_size_MHz": 13.1, "highest_NQR_line_MHz": 2.06}, "Mg1": {"Vzz_1e21_V_per_m2": 0.85, "asymmetry": 0.12, "Vzz_axis": "at 87° to its shortest bond (to Mg)", "isotope": "25Mg", "quadrupole_coupling_size_MHz": 4.1, "highest_NQR_line_MHz": 1.23}, "Mg2": {"Vzz_1e21_V_per_m2": 0.52, "asymmetry": 0.99, "isotope": "25Mg", "quadrupole_coupling_size_MHz": 2.49, "highest_NQR_line_MHz": 0.66}}}, "ground_state": {"method": "r²SCAN", "program": "dft", "energy_above_hull_meV_per_atom": 65, "magnetic_order": "none"}, "notes_on_the_results": {"notes": ["At Sr, a coarser mesh of k-points may change the gradient by up to a quarter, or by 0.04 × 10²¹ V/m² where it is small.", "Where the asymmetry is near 1, Vzz's sign and axis say little."]}, "run_times": {"this_property": ["r²SCAN single point with electric field gradients, 2 runs (10 atoms): 13 s (600 k-points) and 22 s (1,296 k-points) on 16 vCPUs (Intel Xeon)."]}}